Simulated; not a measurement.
{"formula": "Sc2OSe2", "space_group": "C2/m", "property": "Bader charges", "method": {"name": "r²SCAN, with Bader's analysis of the density", "program": "our DFT code", "known_error": "In our tests on over 100 crystals, our DFT code's and VASP's mean charges of an element differed by 0.01 e in the median, and by about 0.3 e at most, in perchlorates, where our DFT code's match a calculation with all the electrons."}, "notes": ["Sites are numbered by element in the order of the structure's list, and are given only where an element's atoms differ by 0.05 e or more.", "A Bader charge is not an oxidation state: in a salt it's usually smaller, and in an alloy it also counts how the atoms share the space.", "Our own script averages the atoms' charges, and gives any maximum of the density on a bond between two like atoms of a non-metal or metalloid to those atoms.", "The remaining notes are on the crystal's structure and ground state.", "The gap in r²SCAN is typically 20 to 30% too narrow, by our tests."], "structure": {"cell": {"a": 11.836, "b": 5.41, "c": 7.361, "beta": 120.63}, "sites": [["Sc", "4i", 0.0246, 0, 0.3163], ["Sc", "4i", 0.3079, 0, 0.8802], ["O", "4i", 0.1269, 0, 0.6318], ["Se", "4i", 0.1805, 0, 0.1093], ["Se", "4i", 0.4601, 0, 0.7164]], "relaxed_in": "r²SCAN", "starting_structure": "a calculated one from the Alexandria database"}, "values": {"mean_charges_e": {"Sc": 1.92, "O": -1.3, "Se": -1.27}, "charges_of_unlike_sites_e": {"Sc1": 1.95, "Sc2": 1.88, "Se1": -1.3, "Se2": -1.24}, "mean_basin_volumes_Å3": {"Sc": 10.2, "O": 15.5, "Se": 32.7}}, "ground_state": {"method": "r²SCAN", "program": "our DFT code", "energy_above_hull_meV_per_atom": 44, "magnetic_order": "none"}, "run_times": {"this_property": ["Our DFT code, r²SCAN single point with Bader charges (10 atoms, 192 k-points): 20 s on 4 vCPUs (AMD EPYC)."]}}